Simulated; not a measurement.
{"step": "SiH3N(CH3)2* → SiH2N(CH3)2* + H*", "covered_by": "iPr-amd*, 2 in the cell, or 1.3 a nm²", "abbreviations": {"iPr-amd": "N,N'-diisopropylacetamidinate, C8H17N2"}, "face": "δ-Ni₂Si(100)", "about": "Part of a network of reactions for the thermal atomic layer deposition of Ni2Si on itself. The slab was cut from the crystal at rev-vdW-DF2's lattice (a = 5.016, b = 3.715, c = 7.040 Å), and is 6.9 Å thick, with its lowest 44% of atoms held and Ni outermost. In rev-vdW-DF2 it had the lowest surface energy, by only 1 to 3%, of 57 endings of 9 low-index faces that aren't polar, each in its smallest cell, at chemical potentials midway between those of the film's equilibria with its two neighbouring solids. In rev-vdW-DF2's tests of this slab with Cl, CO and an adatom, a finer k-mesh than the energies' moved an energy of adsorption by up to 0.007 eV (0.5%), a wider cell (where the site was the same) by 0.009 eV (0.7%), and more held layers by 0.07 eV (5.0%), where the percentages are of those energies' mean size. The film is taken to be this form of the crystal, though it may grow in another, or be amorphous.", "method": "Plane-wave PAW DFT in our DFT code. rev-vdW-DF2 made the structures and vibrations, from starts that learned potentials proposed, and r²SCAN+rVV10, optB88-vdW and RPBE are single points on those structures. optB88-vdW is close kin to rev-vdW-DF2, so their agreement shows little. RPBE has no dispersion, so it binds large fragments too weakly, to the slab and to each other. A star marks what is adsorbed. Energies are electronic, with no zero-point energy unless they say so. PET-MAD ran with D3 dispersion. The slab is Ni72Si36, with its lowest 48 atoms held, in a cell of 1.57 nm² by 25 Å, with a dipole correction. Its k-mesh is 2×2 shifted for structures and 2×2 shifted for energies, which are extrapolated from a Gaussian smearing of 0.2 eV. Each energy had a search for lower electronic states. rev-vdW-DF2's also tested for a magnet, and the other methods have spin only where it found one. In a bond or a structure the slab's atoms are marked (s) and the layer's (l), and z is from the slab's highest atom under the layer alone. Atoms count as bonded within 1.22 times the sum of their covalent radii plus 0.1 Å, and hollows of different stacking aren't told apart. Wavenumbers are with the slab held still, so by the reduced mass the stretch of a bond to one of its atoms is too low, by up to about half where that atom is much the lighter. The layer is held still too, so the stretch of a heavy atom's bond to one of its light atoms can be several times too low. The layer's copies are spectators, and whatever the equation names is added to them. Every structure has that same count, which stay whole on the slab but are arranged anew, and its energy is taken against the layer alone, as its own search arranged it, which needn't be the lowest way. What is added can squeeze the spectators into the rest of a small cell, which can cost more than on a wide face at this coverage. Only a metal atom that is added, bare or in a complex, may bond to spectators, and not if one of its ligands is their like. Any other bond to one counts as another species, and so as another step. Whether such a layer would form, or last at a process's temperature, isn't tested here. Each reactant and product is at its lowest found, in a cell of its own with the whole layer. But SiH3N(CH3)2* was sought by landing the free molecule, so a lower form may lie behind a barrier. A path may pass through such a form, and the values still count from the given one.", "the_layer_alone_in_rev-vdW-DF2": {"copies_by_their_bonds": {"N to 1 Ni; N to 1 Ni and 1 Si": 1, "N to 1 Ni; N to 1 Si": 1}}, "search": "The learned potential PET-MAD began 18 scans and 40 guesses with the bonds half made, tried tops in 64 further arrangements of the spectators, and refined the lowest. DFT tried 3 of its lowest paths, and a lower one may exist. Moves between sites, of the spectators too, are taken to be faster than the step.", "known_errors": ["Against 15 barriers of small molecules on Ru, Rh, Ir and NiAl, derived from measurements (three are those of functionals that match molecular beams, one of them RPBE), the mean absolute error was 0.41 eV (46% of the mean size) in rev-vdW-DF2, 0.50 (55%) in r²SCAN+rVV10, 0.35 (39%) in optB88-vdW and 0.16 (18%) in RPBE. On average rev-vdW-DF2 put the 7 from the gas 0.56 eV (77%) too low, the 5 splittings on the surface 0.29 eV (31%) too low and the 3 recombinations 0.28 eV (22%) too high. In rev-vdW-DF2, 29 differences between them of over 0.2 eV (0.87 on average) were 58% off, and 86% had the right sign. So rev-vdW-DF2 missed our pass mark (0.2 eV and 25%, with differences under 50% off and 85% right in sign). RPBE met it. Trends between faces are barely tested. No measured case had a halogen, a precursor or a large ligand, or was on Mo or a silicide.", "That check is of clean faces. Among spectators only two values were checked, water's binding among O on Ru and CO's barrier to burning among O on Rh (with 0.44 of a layer, against the measured 0.5), and the mean absolute error was 0.18 eV (20% of the mean size) in rev-vdW-DF2, 0.33 (37%) in r²SCAN+rVV10, 0.18 (21%) in optB88-vdW and 0.27 (30%) in RPBE. These are too few for a pass.", "A lower arrangement may exist. A fragment that is no step's reactant has seldom had such a start.", "Of 161 random states and tops on covered faces, a search twice as long from another seed found one lower by over 0.1 eV for 29 (18%), by 1.12 eV at most, and only a higher one for 25. It found one for 1 of the 2 that had none.", "In 14 random cases with no spin in the narrower cells, VASP's r²SCAN+rVV10 gave the saddles' heights over their two ends within 0.008 eV of this program's on average (1.0% of their mean size), and 0.04 eV at worst."], "outcome": "The top is a saddle that was converged on DFT's forces, with a negative curvature along its mode. DFT relaxations from its two sides gave the structures before and after it. Those could stop at 0.05 eV/Å, so either may be a shelf and no true minimum.", "top_above_the_reactants_eV": {"covered": {"rev-vdW-DF2": 0.21, "r²SCAN+rVV10": 0.16, "optB88-vdW": 0.33, "RPBE": 0.44, "range": "0.28 eV, 98% of their mean size (0.17 eV without RPBE)"}, "clean": {"rev-vdW-DF2": 0.16, "r²SCAN+rVV10": 0.13, "optB88-vdW": 0.18, "RPBE": 0.07}}, "top_above_the_free_molecule_eV": {"covered": {"rev-vdW-DF2": -1.47, "r²SCAN+rVV10": -1.82, "optB88-vdW": -1.37, "RPBE": -0.1, "range": "1.72 eV, 145% of their mean size (0.45 eV without RPBE)", "signs": "agree"}, "clean": {"rev-vdW-DF2": -2.1, "r²SCAN+rVV10": -2.43, "optB88-vdW": -1.98, "RPBE": -1.07}}, "rise_of_the_top_from_the_clean_face_eV": {"rev-vdW-DF2": 0.63, "r²SCAN+rVV10": 0.61, "optB88-vdW": 0.61, "RPBE": 0.97, "range": "0.36 eV, 51% of their mean size (0.02 eV without RPBE)", "signs": "agree"}, "entrance": "PET-MAD pressed the molecule through the layer onto the slab and lifted it off in several ways, and DFT relaxed only the highest point of the lowest one or two, with the height of its centre held and springs that keep its bonds from stretching far, which can raise it. A point whose layer then moved by over 0.8 Å is passed over, so the easiest way in may be lower. It lay 3.4 Å from the slab, and at -0.31 eV against the free molecule in rev-vdW-DF2. So no clear barrier over the gas was seen, but the potential may hide one further in. The layer moved by up to 0.5 Å in that relaxation, so a point further in may lie higher.", "rates": {"about": "By transition-state theory, at kT/h over the highest in free energy of the top and the two sides, with no tunnelling, diffusion or count of equivalent paths. Where two fragments meet, a constant is per site, and is to be multiplied by both coverages. The adsorbate's atoms vibrate harmonically on a rigid slab, with imaginary modes and those under 50 cm⁻¹ raised to that, which understates the entropy of what is loosely bound. They leave out the layer's own vibrations and the entropy of its arrangements. The products apart have no energy here, so no rise to them is counted.", "°C": [200, 300, 400], "forward": {"rev-vdW-DF2_zero_point_change_to_the_top_eV": -0.03, "rev-vdW-DF2_prefactor_over_the_top_at_300_°C_per_s": "9.3e+11", "log10_rate_constant_per_s": {"rev-vdW-DF2": [10.0, 10.4, 10.6], "r²SCAN+rVV10": [10.6, 10.8, 11.0], "optB88-vdW": [8.7, 9.3, 9.7], "RPBE": [7.7, 8.4, 9.0], "range": [2.9, 2.4, 2.0], "range_without_RPBE": [1.9, 1.5, 1.3]}}, "from_the_gas": {"about": "Of an ideal gas that is trapped at every collision, and then either leaves or takes this step, on 15 sites a nm². It assumes a free way to where the path begins, which may be a ready hole in the layer, so the real chance may be orders of magnitude lower.", "collisions_per_site_and_s_at_10_Pa": [9300.0, 8500.0, 7800.0], "log10_chance_per_collision_if_the_way_in_is_free": {"rev-vdW-DF2": [0.0, 0.0, 0.0], "r²SCAN+rVV10": [0.0, 0.0, 0.0], "optB88-vdW": [0.0, 0.0, 0.0], "RPBE": [-5.1, -5.2, -5.2], "range": [5.1, 5.2, 5.2], "range_without_RPBE": [0.0, 0.0, 0.0]}}}, "in_rev-vdW-DF2": {"apart": {"SiH3N(CH3)2*": "Si to 2 Ni; H to 1 Ni (×2)"}, "along_the_path": {"before": {"eV_against_the_top_on_the_structures_mesh": -0.08, "parting_Si10–H12_Å": 1.72, "bonded": "N to 1 Ni; Si to 2 Ni and 1 Si; H to 1 Ni (×2)"}, "top": {"eV_against_the_top_on_the_structures_mesh": 0.0, "parting_Si10–H12_Å": 2.19, "bonded": "N to 1 Ni; Si to 2 Ni and 1 Si; H to 1 Ni (×2)"}, "after": {"eV_against_the_top_on_the_structures_mesh": -0.13, "parting_Si10–H12_Å": 2.89, "bonded": "N to 1 Ni; Si to 2 Ni and 1 Si; H to 1 Ni; H to 1 Ni and 1 Si"}}, "at_the_top": {"bonds_to_the_slab_Å": {"N5–Ni(s)": [2.05], "Si10–Ni(s)": [2.21, 2.3], "Si10–Si(s)": [2.8], "H11–Ni(s)": [1.58], "H12–Ni(s)": [1.51]}, "own_bonds_Å": {"C1–N5": 1.48, "N5–C6": 1.49, "N5–Si10": 1.86, "Si10–H11": 1.71, "Si10–H13": 1.5}, "bader_charge_e": -0.03, "bader_charges_e": {"C1": 0.28, "N5": -1.28, "C6": 0.29, "Si10": 1.91}, "work_function_eV": {"the_layer_alone": 3.38, "with_it": 3.46}, "wavenumbers_cm-1": "393i 79 143 173 189 205 256 289 316 342 352 396 464 524 581 682 870 883 1003 1060 1078 1100 1141 1200 1377 1401 1421 1428 1440 1443 1621 1810 2086 2869 2872 2955 2962 3013 3030", "to_the_nearest_spectators_Å": ["H12–H(l) 2.43", "Si10–H(l) 2.75"], "structure_Å": "C1 0.00 0.00 2.43; H2 0.52 -0.05 3.40; H3 0.45 0.80 1.82; H4 -1.06 0.24 2.61; N5 0.09 -1.29 1.71; C6 -0.53 -2.34 2.57; H7 -0.51 -3.31 2.05; H8 -1.59 -2.06 2.75; H9 -0.01 -2.42 3.54; Si10 1.88 -1.72 1.42; H11 1.73 -3.42 1.44; H12 3.41 -0.21 0.98; H13 2.35 -1.56 2.84; Ni(s) -0.89 -1.23 -0.09; Si(s) 1.18 -1.17 -1.23; Ni(s) 3.26 -1.03 -0.28; Ni(s) 2.07 -3.30 -0.10; H(l) 5.65 0.58 1.52; H(l) 4.37 -2.54 2.24"}}, "notes": ["Some of the clean face's values are from a cell of another width."], "doubts": ["Some of these results are doubtful; see the notes after them."], "notes_on_the_results": {"doubts": ["SiH3N(CH3)2*, with the layer, moves an atom of the slab by about 1.08 Å, so it doesn't simply lie on the face as that was cut.", "In rev-vdW-DF2 1 of 5 starts of SiH3N(CH3)2* on the clean face didn't stay as they were. The lowest of those became SiH2N(CH3)2* + H*, 0.04 eV below the given state, which may be short-lived.", "On PET-MAD 17 of 112 starts of SiH3N(CH3)2* on the clean face broke up, so it may split as it lands. Its state is only the lowest that stayed whole."]}, "run_times": ["a search for a fragment's layers with the learned potential PET-MAD (216 atoms): 3,649 s on 16 vCPUs (AMD EPYC).", "anneals by molecular dynamics, and relaxations with a learned potential, and not DFT (162 atoms): 87 s on one shared H100.", "relaxations with a learned potential, and not DFT (162 atoms): 2 s on one shared H100.", "rev-vdW-DF2 relaxation of a slab in our DFT code, 5 runs (162 atoms): 494 to 919 s each on 16 vCPUs (AMD EPYC).", "rev-vdW-DF2 single point on a slab in our DFT code, with a search for lower electronic states, 4 runs (162 to 175 atoms): 50 to 1,412 s each on 16 vCPUs (AMD EPYC, Intel Xeon).", "a search for a fragment's poses with the learned potential PET-MAD (121 atoms): 1,431 s on 16 vCPUs (AMD EPYC).", "a search for a step's saddles with the learned potential PET-MAD, 2 runs (121 to 175 atoms): 779 to 1,948 s each on 16 vCPUs (AMD EPYC).", "a search for a fragment's poses among spectators with the learned potential PET-MAD (175 atoms): 2,220 s on 16 vCPUs (AMD EPYC).", "rev-vdW-DF2 search for a saddle and its ends in our DFT code, with the learned potential PET-MAD choosing the steps (175 atoms): 5,763 s on 16 vCPUs (Intel Xeon).", "r²SCAN+rVV10 single point on a slab in our DFT code, with a search for lower electronic states, 2 runs (162 to 175 atoms): 230 to 259 s each on 16 vCPUs (AMD EPYC).", "optB88-vdW single point on a slab in our DFT code, with a search for lower electronic states, 2 runs (162 to 175 atoms): 70 to 86 s each on 16 vCPUs (AMD EPYC).", "RPBE single point on a slab in our DFT code, with a search for lower electronic states, 2 runs (162 to 175 atoms): 36 to 49 s each on 16 vCPUs (AMD EPYC).", "rev-vdW-DF2 force constants of an adsorbate by finite differences in our DFT code, 3 runs (175 atoms): 673 to 1,020 s each on 16 vCPUs (AMD EPYC, Intel Xeon)."]}